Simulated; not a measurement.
{"formula": "CaSiN2", "space_group": "I-42d", "property": "band gap", "method": {"name": "HSE06, without phonons or spin–orbit coupling, but for the values that name the coupling", "program": "dft"}, "notes": ["HSE06's band edges were sought on its k-mesh, at points where the ground state's bands lie at or near their edges, and where its own levels pointed to a narrower gap. So a place that symmetry doesn't fix is usually taken from those bands, and is only rough.", "Coordinates of k are in the reciprocal axes of the conventional cell."], "structure": {"cell": {"a": 5.23, "c": 7.008}, "sites": [["Ca", "4a", 0, 0, 0], ["Si", "4b", 0, 0, 0.5], ["N", "8d", 0.3534, 0.25, 0.125]], "relaxed_in": "r²SCAN", "starting_structure": "a calculated one from the Open Quantum Materials Database"}, "values": {"band_gap_eV": 5.4, "gap_type": "indirect", "valence_top_at": "zone-boundary point k = (0, 0, 1)", "conduction_bottom_at": "near k = (0.29, 0.29, 0.53)", "least_direct_gap_eV": 5.58, "least_direct_gap_at": "zone-boundary point k = (0, 0, 1)", "band_gap_with_spin_orbit_eV": 5.4}, "measured": ["Measured on CaSiN2 (Pbca): optical gap 4.5 eV (at an unstated temperature, by diffuse reflectance).", "Measured on CaSiN2 (orthorhombic, Pbca): optical gap 4.16 eV (powder, diffuse reflection spectrum).", "Measured on CaSiN2 (orthorhombic, Pbca): optical gap 4.16 eV (approximate value, diffuse reflection spectrum)."], "ground_state": {"method": "r²SCAN", "program": "dft", "energy_above_hull_meV_per_atom": 17, "band_gap_eV": 4.5, "magnetic_order": "none"}, "notes_on_the_results": {"notes": ["Spin–orbit coupling doesn't change the gap in r²SCAN on this structure, and so is taken not to change HSE06's.", "The remaining notes are on the crystal's structure and ground state.", "The crystal lies 17 meV per atom above another structure of this formula, one from our own calculations in space group P2_12_12_1."], "on_the_method": {"known_error": "In our tests on crystals other than halides to which it gave 4 to 6 eV, HSE06 missed 14 measured band gaps by 0.4 eV on average, nearly always too narrow, and 28 edges of absorption by as much, either way."}}, "run_times": {"this_property": ["HSE06 single point with band energies (8 atoms, 75 k-points, bands at 7 k-points): 8 s on 16 vCPUs (AMD EPYC).", "r²SCAN+SOC single point with band energies (8 atoms, 5×5×5 k-mesh, with a search for the band edges over many further k-points): 10 s on 16 vCPUs (AMD EPYC).", "Together these used 4.8 vCPU-minutes.", "Of these, the runs added for a study of the band edges with spin–orbit coupling (methods run: r²SCAN+SOC) used 2.7 vCPU-minutes.", "A calculation may also rest on runs that weren't added for it."]}}